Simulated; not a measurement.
{"formula": "Li2AgBi", "space_group": "F-43m", "property": "relaxed structure and formation energy", "method": {"name": "r²SCAN", "program": "dft", "known_error": "On compounds other than oxides and halides in our tests, it missed measured formation enthalpies by 0.06 eV per atom and volumes by 1.6% on average. Its competing phases and elements may have used one too. Put on one zero, their energies agreed within 0.13 meV per atom in nine of ten, but about one magnetic run in fifty ended in another state."}, "notes": ["A learned potential took the relaxation's first steps, and DFT finished it. No distortion of lower symmetry was looked for, except any that an order of spins or orbitals brings, so the crystal may be unstable against one.", "The values with spin–orbit coupling rest on a further run, with no atom moved. All the others leave it out. In our tests on four compounds of Pb, formation energies lay 0.12 eV per atom below measured enthalpies on average without the coupling, and 0.03 below with it.", "The hull is built from a list of measured and predicted phases of these elements, in the same method. Most of those were relaxed by a learned potential and then loosely by DFT, which in a few left the potential's cell as it was.", "In our tests the cohesive energies of 22 transition metals missed by 0.4 eV per atom on average, and a compound carries its elements' errors in proportion.", "Without spin–orbit coupling, which lowers free atoms of Tl, Pb, Bi and Po, the cohesive energy is too high.", "A label such as Li1 counts that element's sites, in the structure's order.", "The formation energy is relative to bcc Li, fcc Ag and rhombohedral Bi."], "caution": "Some of these results are doubtful; see the notes after them.", "values": {"formation_energy_eV_per_atom": -0.391, "energy_above_hull_meV_per_atom": 31, "cohesive_energy_eV_per_atom": 2.47, "band_gap_eV": 0.0, "states_at_fermi_level_per_eV_per_atom": 0.008, "unenhanced_sommerfeld_coefficient_mJ_per_K2_per_mol_of_atoms": 0.019, "density_g_per_cm3": 7.01, "volume_Å3_per_atom": 19.58, "magnetic_order": "none", "formation_energy_with_spin_orbit_eV_per_atom": -0.369, "band_gap_with_spin_orbit_eV": 0.0, "states_at_fermi_level_with_spin_orbit_per_eV_per_atom": 0.04, "dimensions_of_bonding": 3, "is_polar": false, "nearest_neighbours_Å": {"Li–Ag": 2.94, "Li–Bi": 2.94, "Li–Li": 2.94}, "neighbours": {"Li1": "4 Li at 2.94 Å, 4 Bi at 2.94 Å and 6 Ag at 3.40 Å", "Li2": "4 Ag at 2.94 Å, 4 Li at 2.94 Å and 6 Bi at 3.40 Å", "Ag": "10 Li (4 at 2.94 and 6 at 3.40 Å) and 4 Bi at 2.94 Å", "Bi": "10 Li (4 at 2.94 and 6 at 3.40 Å) and 4 Ag at 2.94 Å"}, "lowest_mixture_of_other_formulas": [{"formula": "Li2Bi", "space_group": "P-62m", "share_of_atoms": 0.75, "formation_energy_eV_per_atom": -0.563, "structure_is_by_analogy": true}, {"formula": "Ag", "share_of_atoms": 0.25}], "energy_above_that_mixture_meV_per_atom": 31}, "measured": ["Measured at an unlisted temperature: a = 6.736 Å (Zeitschrift für Metallkunde 59, 47, 1968; COD 1509236). The relaxed volume is 2.5% larger.", "Measured: volume 19.10 Å³/atom (diffraction)."], "structure": {"cell": {"a": 6.792}, "sites": [["Li", "4a", 0, 0, 0], ["Li", "4c", 0.25, 0.25, 0.25], ["Ag", "4b", 0.5, 0.5, 0.5], ["Bi", "4d", 0.75, 0.75, 0.75]], "relaxed_in": "r²SCAN", "before_relaxation": {"source": "a measured one from the Crystallography Open Database", "space_group": "F-43m", "cell": {"a": 6.736}, "sites": [["Li", "4a", 0, 0, 0], ["Li", "4c", 0.25, 0.25, 0.25], ["Ag", "4b", 0.5, 0.5, 0.5], ["Bi", "4d", 0.75, 0.75, 0.75]]}}, "notes_on_the_results": {"notes": ["The states at the Fermi level are averaged over about 0.1 eV. The mesh of k-points doesn't resolve so few, so they and the Sommerfeld coefficient are only rough.", "Learned potentials relaxed some other structures of this formula and put them higher, and DFT didn't calculate them, so one may still be lower. The nearest are in space groups Fm-3m and Cmcm, and are estimated to lie about 30 and 30 meV per atom higher.", "The relaxed crystal is itself among the listed phases, one from the Materials Project, and the Materials Project or the COD lists a sample in its space group.", "No moments survive from a start with parallel spins.", "Any gap is under 0.05 eV, as the valence and conduction bands touch or nearly do. They are at most 0.01 eV apart.", "With spin–orbit coupling it has no gap, as the valence and conduction bands overlap by at least 0.39 eV. Without it there is none, as they touch.", "Its bands, in r²SCAN, touch or overlap only slightly, and that functional can close a real gap."]}, "run_times": {"relaxation_and_ground_state": ["r²SCAN single point, 3 runs (4 atoms): from 4 s (432 k-points, spin-polarised, light settings) to 6 s (5×5×5 k-mesh, spin-polarised) on 4 vCPUs (AMD EPYC), summing to 14 s.", "r²SCAN relaxation, 2 runs (4 atoms): 6 s (8×8×8 k-mesh, 4 steps) and 13 s (14×14×14 k-mesh, 5 steps) on 4 vCPUs (AMD EPYC).", "r²SCAN single point with band energies, 3 runs (4 atoms, 8×8×8 k-mesh): from 6 s (bands at 9 k-points) to 10 s (bands at 298 k-points) on 4 vCPUs (AMD EPYC), summing to 23 s.", "r²SCAN single point with density of states (4 atoms, 12×12×12 k-mesh): 9 s on 4 vCPUs (AMD EPYC).", "r²SCAN+SOC single point with density of states (4 atoms, 12×12×12 k-mesh): 10 s on 16 vCPUs (AMD EPYC).", "r²SCAN+SOC single point with band energies (4 atoms, 12×12×12 k-mesh, bands at 8 k-points): 15 s on 4 vCPUs (AMD EPYC).", "Together these used 8.0 vCPU-minutes."]}}